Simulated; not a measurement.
{"formula": "BaLa4Cr4TiO15", "space_group": "C2/c", "property": "magnetic ground state among collinear orders", "method": {"name": "r²SCAN+U (U = 1 eV on Cr and 1.4 eV on Ti)", "program": "dft", "known_error": "On oxides and halides with a U in our tests, it told rightly whether a magnet has a net moment or is an antiferromagnet in 158 of 184, missed measured ordered moments by 0.3 μB on average, and gave an order to 10 of 11 that really have none. Its competing phases and elements may have used any of our builds. Put on one zero, their energies agreed within 0.13 meV per atom in nine of ten, but about one magnetic run in fifty ended in another state."}, "notes": ["The moments are spins alone, and a site's is that within a sphere whose radius is about 0.4 of its atom's shortest bond.", "A label such as Cr1 counts that element's sites, in the structure's order.", "In our tests on oxides, the gap in r²SCAN with a U missed measured ones by 0.5 eV on average, and was about as often too wide as too narrow."], "caution": "Some of these results are doubtful; see the notes after them.", "structure": {"cell": {"a": 9.548, "b": 27.598, "c": 5.518, "beta": 124.76}, "sites": [["Ba", "4e", 0, 0.2497, 0.25], ["La", "4e", 0, 0.0502, 0.25], ["La", "4e", 0, 0.4494, 0.25], ["La", "4e", 0, 0.6481, 0.25], ["La", "4e", 0, 0.8509, 0.25], ["Cr", "8f", 0.2494, 0.4507, 0.9994], ["Cr", "8f", 0.2487, 0.1487, 0.4943], ["Ti", "4c", 0.25, 0.25, 0], ["O", "4e", 0, 0.1516, 0.25], ["O", "4e", 0, 0.3596, 0.25], ["O", "4e", 0, 0.5592, 0.25], ["O", "4e", 0, 0.7564, 0.25], ["O", "4e", 0, 0.9593, 0.25], ["O", "8f", 0.2277, 0.4916, 0.6858], ["O", "8f", 0.2307, 0.1069, 0.1882], ["O", "8f", 0.2324, 0.0915, 0.6934], ["O", "8f", 0.2366, 0.297, 0.7284], ["O", "8f", 0.2366, 0.3071, 0.2041]], "relaxed_in": "r²SCAN+U (U = 1 eV on Cr and 1.4 eV on Ti)", "starting_structure": "a calculated one from the Materials Project"}, "values": {"magnetic_order": "antiferromagnetic", "kind_of_order_is_decided_in_this_method": true, "net_moment_μB_per_formula_unit": 0.0, "site_moments_μB": {"Cr1": [2.36, -2.36], "Cr2": [2.34, -2.34]}, "list_of_orders": [{"order": "the ground state's order (spins opposed in all of the Cr1–Cr1 pairs at 3.88 Å, all of the Cr1–Cr2 pairs at 3.88 Å, all at 3.91 Å, all of the Cr1–Cr1 pairs at 3.92 Å and all of the Cr2–Cr2 pairs at 5.59 Å)", "energy_meV_per_magnetic_atom": -63}, {"order": "spins opposed in all of the Cr1–Cr1 pairs at 3.88 Å, all of the Cr1–Cr2 pairs at 3.88 Å, all at 3.91 Å, all of the Cr1–Cr1 pairs at 3.92 Å and none of the Cr2–Cr2 pairs at 5.59 Å", "energy_meV_per_magnetic_atom": -62}, {"order": "spins opposed in all of the Cr1–Cr1 pairs at 3.88 Å, half of the Cr1–Cr2 pairs at 3.88 Å, half at 3.91 Å, all of the Cr1–Cr1 pairs at 3.92 Å and all of the Cr2–Cr2 pairs at 5.59 Å", "energy_meV_per_magnetic_atom": -54}, {"order": "parallel spins", "energy_meV_per_magnetic_atom": 0}]}, "ground_state": {"method": "r²SCAN+U", "program": "dft", "energy_above_hull_meV_per_atom": 12}, "notes_on_the_results": {"notes": ["By their coarse meshes of k-points, the list's energies can be several meV off.", "Spins are opposed in all of the Cr1–Cr2 pairs at 3.87 Å and in all of the Cr1–Cr1 pairs at 3.87 Å. The pairs that O bridges at over 140° are Cr–O–Cr at 3.87 to 3.94 Å (158 to 175°), all opposed.", "This is the lowest state found from 55 collinear starts. The list's distances and energies, per Cr, are from rougher runs with fewer k-points, on the structure relaxed from parallel spins. With the two compared states relaxed and with the full k-points, this state lies 66 meV per Cr below parallel spins. The list leaves out further states, from −53 up."]}}